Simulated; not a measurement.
{"formula": "PtGaTaO6", "space_group": "P4_2nm", "property": "band gap under pressure", "method": {"name": "r²SCAN, from cells of slightly less and more volume with the shape and atoms relaxed, at 0 K", "program": "dft", "known_error": "In our tests of r²SCAN on nine mostly stiff crystals without moments, the gap's dE/d ln V was on average 1.0 eV from the measured one and its dE/dP 7 meV per GPa, though a soft crystal's error per GPa can be many times that."}, "notes": ["The slopes leave out spin–orbit coupling, which can change them.", "The remaining notes are on the crystal's structure and ground state.", "In our tests on compounds of Rh, Ir, Pd, Pt or Au with oxygen or a halogen, the gap in r²SCAN was typically 30 to 50% narrower than HSE06's, which may itself be too wide."], "structure": {"cell": {"a": 4.619, "c": 9.177}, "sites": [["Pt", "2a", 0, 0, 0], ["Ga", "2a", 0, 0, 0.3332], ["Ta", "2a", 0, 0, 0.6669], ["O", "4c", 0.1928, 0.1928, 0.169], ["O", "4c", 0.1939, 0.1939, 0.5015], ["O", "4c", 0.1982, 0.1982, 0.829]], "relaxed_in": "r²SCAN", "starting_structure": "a calculated one from the Alexandria database"}, "values": {"gap_slope_with_pressure_meV_per_GPa": 11.5, "gap_slope_with_log_volume_eV": -2.78, "least_direct_gap_slope_with_log_volume_eV": -2.37, "hydrostatic_bulk_modulus_GPa": 241}, "ground_state": {"method": "r²SCAN", "program": "dft", "energy_above_hull_meV_per_atom": 27, "band_gap_eV": 1.52, "band_gap_with_spin_orbit_eV": 1.56, "magnetic_order": "none"}, "notes_on_the_results": {"notes": ["With 2% less and more volume (steps of 0.02 in ln V), and the shape and atoms relaxed, the pressure changes by +5.07 and −4.58 GPa, which is a bulk modulus of 241 GPa. Each 1% of volume changes a by 0.39% and c by 0.23%.", "The r²SCAN gap changes by +56 meV when squeezed and by −55 meV when stretched, so dE/d ln V is −2.78 eV and dE/dP is 11.5 meV per GPa.", "The least direct gap changes by +46 meV when squeezed and by −49 meV when stretched, so its dE/d ln V is −2.37 eV and its dE/dP is 9.8 meV per GPa."]}, "run_times": {"this_property": ["r²SCAN relaxation in a fixed cell, 5 runs (18 atoms, 192 k-points): from 10 s (1 step) to 26 s (6 steps) on 16 vCPUs (AMD EPYC), summing to 82 s.", "r²SCAN single point with band energies, 3 runs (18 atoms, 75 k-points, bands at 30 k-points): 14 to 17 s each on 4 vCPUs (AMD EPYC), summing to 48 s.", "Together these used 25 vCPU-minutes."]}}